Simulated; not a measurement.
{"formula": "RbMnF3", "space_group": "Pm-3m", "property": "the electronic and static permittivities, Born charges and optical vibrations at Γ", "method": {"name": "the dielectric response, starting from the crystal as relaxed in PBE+D3", "program": "our DFT code", "run_in": "PBE+D3", "as_run": ["Our DFT code calculated the response to a field and the vibrations at Γ by perturbation theory in PBE+D3, for the relaxed crystal, in its magnetic order."], "by_quantity": ["birefringence: PBE+D3, of the electrons alone, at long wavelengths; in size", "refractive index: PBE+D3, of the electrons alone, at long wavelengths"], "in_general": "Perturbation theory gives the electronic permittivity and, except in most magnets, the Born charges. Where it can't take the ground state's functional, another stands in. Harmonic vibrations give the ions' part. Against measurements, r²SCAN's electronic permittivity was typically 5% off (HSE06's 2%), at worst 31% high or 66% low, and the top frequency 3%. Across 120 crystals, r²SCAN's static permittivity was typically 4% off below 20, and 21% above. Our DFT code gives the electrons' response and force constants. A repeat uses VASP. Our own scripts take slopes where runs give only forces or Berry phases, impose symmetry and sum rules, find the modes, and apply Gonze and Lee's formulas."}, "notes": ["Our DFT code calculated the response to a field and the vibrations at Γ by perturbation theory in PBE+D3, for the relaxed crystal, in its magnetic order."], "structure": {"cell": {"a": 4.274}, "sites": [["Rb", "1a", 0, 0, 0], ["Mn", "1b", 0.5, 0.5, 0.5], ["F", "3c", 0, 0.5, 0.5]], "relaxed_in": "PBE+D3", "starting_structure": "a calculated one from the Materials Project"}, "values": {"electronic_permittivity": 2.67, "static_permittivity": 9.8, "refractive_index": 1.634, "birefringence": 0, "lowest_optical_vibration_at_Γ_in_cm⁻¹": 100, "highest_vibration_at_Γ_without_the_longitudinal_shift_in_cm⁻¹": 334, "highest_vibration_at_Γ_with_the_longitudinal_shift_in_cm⁻¹": 422}, "notes_on_the_results": {"notes": ["Electronic permittivity ε∞, with the ions held: 2.67. Well below the gap and above the vibrations, the mean gives a refractive index of 1.634.", "Born charges in e, as means over directions: Rb +1.25, Mn +2.47, F −1.24 (principal values −1.90, −0.91 and −0.91).", "Static permittivity, with the ions free and the cell held: 9.77. Of the 7.10 that the ions add to the mean, 3.75 comes from the vibration at 178 cm⁻¹ (kinetic energy 58% F and 42% Mn), 2.31 from that at 100 cm⁻¹ (57% Rb, 23% F and 20% Mn) and 1.03 from that at 334 cm⁻¹ (89% F and 11% Mn). The polar vibrations' mean frequency, weighted by what each adds and taken over inverse squares, is 141 cm⁻¹.", "Optical vibrations at Γ, without the longitudinal shift, in cm⁻¹: 100* (×3), 142 (×3), 178* (×3), 334* (×3). Those marked * are infrared-active. The lowest one's kinetic energy is 57% Rb, 23% F and 20% Mn, and the highest one's 89% F and 11% Mn. With the field that a long polar wave brings, the highest frequency in any direction is 422 cm⁻¹, and that vibration's kinetic energy is 75% F and 24% Mn."]}, "run_times": {"this_calculation": ["Our DFT code, PBE+D3 DFPT Γ-point phonons, permittivity and Born charges with their ground state (10 atoms, 5×5×5 k-mesh, 6×6×6 k-mesh for the field's response in a reduced basis, spin-polarised): 75 s on 16 vCPUs (AMD EPYC)."]}}